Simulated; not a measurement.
{"formula": "Ba3ZnSb2O9", "space_group": "P6_3/mmc", "property": "Seebeck coefficient against doping and temperature", "of": {"carriers": "holes"}, "method": {"name": "Boltzmann equation at a constant relaxation time, on HSE06's bands with spin–orbit coupling, as our own script fitted them to its levels and r²SCAN's", "program": "The DFT code and BoltzTraP2 26.3.1", "known_error": "In our only tests with gaps over 1 eV in r²SCAN, on three oxides and TiCoSb, whose gaps reach 2.2 eV, it fell short of all 14 measured coefficients, typically by a third. Our checks add no k-points between the lines that a note describes, so a value can occasionally be off by several times what they show, above all where many bands cross near an edge, as in a supercell."}, "notes": ["Each mass is that of one parabolic band with as many holes and the same conductivity or Seebeck coefficient.", "The values without an axis are for grains of all orientations side by side.", "While one sign of carrier conducts, the coefficient depends on how the relaxation time changes with energy, and not on its length. The second set of values has scattering in proportion to the density of states, which in doped crystals missed measurements by more, nearly always falling short, and sometimes had the wrong sign.", "Doping only moves the Fermi level in the static crystal's bands, which is crude at 10²¹ per cm³. Phonon drag and polarons are left out, and whether the crystal can be so doped or so heated isn't calculated.", "The remaining notes are on the crystal's structure and ground state.", "The gap in r²SCAN is typically 20 to 30% too narrow, by our tests."], "caution": "Some of these results are doubtful; see the notes after them.", "structure": {"cell": {"a": 5.865, "c": 14.493}, "sites": [["Ba", "2b", 0, 0, 0.25], ["Ba", "4f", "1/3", "2/3", 0.088], ["Zn", "2a", 0, 0, 0], ["Sb", "4f", "1/3", "2/3", 0.6516], ["O", "6h", 0.5185, 0.037, 0.25], ["O", "12k", 0.1693, 0.3386, 0.5841]], "relaxed_in": "r²SCAN", "starting_structure": "a measured one from the Crystallography Open Database"}, "values": {"net_doping_per_cm3": [1e+18, 1e+19, 1e+20, 1e+21], "seebeck_coefficient_microvolt_per_K": {"300 K": [729, 531, 335, 145], "600 K": [791, 593, 395, 197], "900 K": [828, 630, 432, 234]}, "seebeck_coefficient_with_scattering_by_density_of_states_microvolt_per_K": {"300 K": [611, 414, 228, 102], "600 K": [736, 538, 342, 159], "900 K": [787, 588, 390, 196]}, "seebeck_coefficient_by_axis_microvolt_per_K": {"a": {"300 K": [729, 531, 334, 144], "600 K": [790, 592, 394, 196], "900 K": [827, 629, 431, 233]}, "c": {"300 K": [730, 532, 336, 148], "600 K": [795, 596, 398, 201], "900 K": [null, null, null, null]}}, "conductivity_over_relaxation_time_1e18_per_ohm_m_s": {"300 K": [0.013, 0.13, 1.3, 12], "600 K": [0.0097, 0.097, 0.96, 8.9], "900 K": [0.0074, 0.073, 0.73, 6.9]}, "conductivity_over_relaxation_time_by_axis_1e18_per_ohm_m_s": {"a": {"300 K": [0.016, 0.16, 1.5, 14], "600 K": [0.011, 0.11, 1.1, 11], "900 K": [0.0087, 0.087, 0.86, 8.1]}, "c": {"300 K": [0.008, 0.08, 0.79, 7.2], "600 K": [0.0061, 0.061, 0.6, 5.7], "900 K": [null, null, null, null]}}, "fermi_level_below_the_valence_band_top_eV": {"300 K": [-0.14, -0.08, -0.02, 0.05], "600 K": [-0.36, -0.24, -0.12, 0.01], "900 K": [-0.59, -0.41, -0.23, -0.04]}, "conductivity_mass_in_electron_masses": {"300 K": [2.2, 2.2, 2.2, 2.4], "600 K": [2.9, 2.9, 2.9, 3.2], "900 K": [3.8, 3.8, 3.9, 4.1]}, "seebeck_mass_in_electron_masses": {"300 K": [6.2, 6.2, 6.2, 5.8], "600 K": [5.0, 5.0, 5.0, 4.7], "900 K": [4.5, 4.5, 4.4, 4.3]}, "highest_power_factor_over_relaxation_time_1e10_W_per_m_K2_s": {"300 K": 25, "600 K": 35, "900 K": 38}, "doping_at_that_power_factor_per_cm3": {"300 K": 7e+20, "600 K": 1e+21, "900 K": 1e+21}, "seebeck_coefficient_at_that_power_factor_microvolt_per_K": {"300 K": 176, "600 K": 197, "900 K": 234}, "gap_of_these_bands_eV": 4.13}, "ground_state": {"method": "r²SCAN", "program": "dft", "energy_above_hull_meV_per_atom": 0, "magnetic_order": "none"}, "notes_on_the_results": {"notes": ["The bands are r²SCAN's, corrected by a fit to HSE06's own levels at 36 k-points. Near the edges the fit misses a point that is left out of it by about 6 meV, on average.", "The bands have a gap of 4.13 eV, against a gap of 3.09 eV in r²SCAN with spin–orbit coupling.", "The sums count the calculated bands' states within 1.2 eV of the band edges, with BoltzTraP2's limit on the Fermi function's argument (fd._FD_XMAX) set to 60. For the second set, our script finds the mean squared velocity at each energy in bins of 0.005 meV, on up to eight randomly shifted k-meshes.", "BoltzTraP2 interpolated the bands from 133 k-points that symmetry leaves distinct, and misses further points near the edges by about 2 meV. The crystal's lattice planes lie up to 14.5 Å apart, so each k-point near a band edge was put on a line of 12 across the zone, at right angles to those planes. As a check, the sums were repeated with lines of half as many, and with a Fourier series that is smoother from one line to the next, each time with other random shifts. That changes the given tables of Seebeck coefficients and conductivities by 5% or less, with a coefficient's size taken as at least 86 μV/K and at most 500. Any that it changes by over 5%, or doesn't give, is null, as is an axis's coefficient wherever its conductivity is. So is any mass or power factor that rests on one, or itself changes by over 10%, or whose best doping isn't settled.", "The highest power factor is sought among the dopings of 10¹⁷ to 10²¹ per cm³ that give the coefficient the carriers' own sign, and leave the Fermi level within 0.5 eV of the gap. At 600 and 900 K it is still rising at one of those limits."]}, "run_times": {"this_property": ["r²SCAN+SOC single point with band energies, 5 runs (30 atoms, 32 k-points): from 18 s (bands at 6 k-points) to 85 s (bands at 64 k-points) on 16 vCPUs (AMD EPYC), summing to 3.2 min.", "Gaussian-process model of a hybrid's correction to the bands, 3 runs: 1 to 2 s each on 4 vCPUs (AMD EPYC), summing to 4 s.", "HSE06+SOC single point with band energies, 5 runs (30 atoms, 18 k-points, bands at 6 k-points, light settings): 2.5 to 3.5 min each on 32 vCPUs, summing to 15 min.", "r²SCAN+SOC single point with band energies, 2 runs (30 atoms, 32 k-points, bands at 37 k-points): 68 s to 2.0 min each on 16 vCPUs (Intel Xeon).", "BoltzTraP2, band interpolation and Boltzmann transport, 3 runs (30 atoms, 27 bands): from 19 s to 22 s (both of those: 133 irreducible k-points) on 4 vCPUs (AMD EPYC), summing to 61 s.", "Together these used 9.6 vCPU-hours."]}}